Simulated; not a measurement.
{"step": "NH2NH* → NH2N* + H*", "face": "TiN(100)", "about": "Part of a network of reactions for the thermal atomic layer deposition of TiN on itself. The slab was cut from the crystal at rev-vdW-DF2's lattice (a = 4.230 Å), and is 6.4 Å thick, with its lowest 50% of atoms held and N and Ti outermost. In rev-vdW-DF2 it had the lowest surface energy of 6 endings with the film's own formula, of 6 low-index faces that aren't polar, each in its smallest cell. In rev-vdW-DF2's tests of this slab with Cl, CO and an adatom, a finer k-mesh than the energies' moved an energy of adsorption by up to 0.03 eV (1.4%), a wider cell (where the site was the same) by 0.010 eV (0.5%), and more held layers by 0.12 eV (6.2%), where the percentages are of those energies' mean size. Its low work function can bring the program's warning of density in the vacuum, but 7.5 Å more vacuum moved the energies of NH₃, NH₂ and Br by under 0.001 eV (0.1% of their binding). Vibrations are taken on a rigid slab, so by the reduced mass the stretch of a bond to one of its N, other than H's, can be a quarter or more too low.", "method": "Plane-wave PAW DFT in our DFT code. rev-vdW-DF2 made the structures and vibrations, from starts that learned potentials proposed, and r²SCAN+rVV10, optB88-vdW and RPBE are single points on those structures. optB88-vdW is close kin to rev-vdW-DF2, so their agreement shows little, and RPBE has no dispersion, so it binds large fragments too weakly. A star marks what is adsorbed. Each fragment is alone in its cell on a clean face, where a film that grows is crowded and rough. Energies are electronic, with no zero-point energy unless they say so. The slab is Ti48N48, with its lowest 48 atoms held, in a cell of 1.07 nm² by 22.5 Å, with a dipole correction. Its k-mesh is 2×2 shifted for structures and 3×3 for energies, which are extrapolated from a Gaussian smearing of 0.2 eV. Each energy had a search for lower electronic states. rev-vdW-DF2's also tested for a magnet, and the other methods have spin only where it found one. Wavenumbers are with the slab held still, so by the reduced mass the stretch of a bond to one of its atoms is too low, by up to about half where that atom is much the lighter. Reactants and products are each at their lowest found, and apart, from runs that aren't among those timed here. Atoms count as bonded within 1.22 times the sum of their covalent radii plus 0.1 Å, and hollows of different stacking aren't told apart.", "search": "The learned potential PET-MAD began 18 scans and 40 guesses with the bonds half made, and refined the lowest, which it also tried at 24 other places. Another learned potential climbed from 32 copies of the lowest tops. DFT tried 2 of the lowest paths, and a lower one may exist. Moves between sites and conformers are taken to be faster than the step. One calculator jumped between all these structures, which is the likely cause of any warning on its trajectory's energy.", "known_errors": ["Against 15 barriers of small molecules on Ru, Rh, Ir and NiAl, derived from measurements (three are those of functionals that match molecular beams, one of them RPBE), the mean absolute error was 0.41 eV (46% of the mean size) in rev-vdW-DF2, 0.50 (55%) in r²SCAN+rVV10, 0.35 (39%) in optB88-vdW and 0.16 (18%) in RPBE. On average rev-vdW-DF2 put the 7 from the gas 0.56 eV (77%) too low, the 5 splittings on the surface 0.29 eV (31%) too low and the 3 recombinations 0.28 eV (22%) too high. In rev-vdW-DF2, 29 differences between them of over 0.2 eV (0.87 on average) were 58% off, and 86% had the right sign. So rev-vdW-DF2 missed our pass mark (0.2 eV and 25%, with differences under 50% off and 85% right in sign). RPBE met it. Trends between faces are barely tested. No measured case had a halogen, a precursor or a large ligand, or was on Mo or a silicide.", "A random 162 steps were searched again on PET-MAD alone, about three times as hard and from another seed. In rev-vdW-DF2 its top was over 0.1 eV lower (about 14% of a typical barrier) in 24, and that much higher in 11. Only 10 of the lower ones were converged saddles that lead to the products, and those were at most 0.5 eV lower.", "As a test of the program alone, VASP made r²SCAN+rVV10 single points on the same structures for 1099 steps of smaller fragments without spin. Its barriers differed from our DFT code's by a mean 0.004 eV (0.6% of their mean size), and by at most 0.03."], "outcome": "The top is a saddle that was converged on DFT's forces, with a negative curvature along its mode. DFT relaxations from its two sides gave the structures before and after it. Those could stop at 0.05 eV/Å, so either may be a shelf and no true minimum.", "top_above_the_reactants_eV": {"rev-vdW-DF2": 1.49, "r²SCAN+rVV10": 1.52, "optB88-vdW": 1.54, "RPBE": 1.57, "range": "0.08 eV, 5% of their mean size (0.05 eV without RPBE)"}, "reaction_energy_eV": {"rev-vdW-DF2": 1.18, "r²SCAN+rVV10": 1.05, "optB88-vdW": 1.07, "RPBE": 1.12, "range": "0.13 eV, 12% of their mean size (0.13 eV without RPBE)", "signs": "agree"}, "rates": {"about": "By transition-state theory, at kT/h over the highest in free energy of the top and the two sides, with no tunnelling, diffusion or count of equivalent paths. Where two fragments meet, a constant is per site, and is to be multiplied by both coverages. The adsorbate's atoms vibrate harmonically on a rigid slab, with imaginary modes and those under 50 cm⁻¹ raised to that, which understates the entropy of what is loosely bound.", "°C": [200, 300, 400], "forward": {"rev-vdW-DF2_zero_point_change_to_the_top_eV": -0.11, "rev-vdW-DF2_prefactor_over_the_top_at_300_°C_per_s": "1.8e+12", "log10_rate_constant_per_s": {"rev-vdW-DF2": [-2.5, 0.1, 1.9], "r²SCAN+rVV10": [-2.8, -0.2, 1.7], "optB88-vdW": [-3.0, -0.3, 1.5], "RPBE": [-3.3, -0.6, 1.3], "range": [0.8, 0.7, 0.6], "range_without_RPBE": [0.5, 0.4, 0.4]}}, "backward": {"rev-vdW-DF2_zero_point_change_to_the_top_eV": 0.05, "rev-vdW-DF2_prefactor_over_the_top_at_300_°C_per_s": "2.6e+12", "log10_rate_constant_per_s": {"rev-vdW-DF2": [8.7, 9.3, 9.8], "r²SCAN+rVV10": [6.9, 7.9, 8.5], "optB88-vdW": [7.0, 7.9, 8.6], "RPBE": [7.2, 8.1, 8.7], "range": [1.8, 1.4, 1.3], "range_without_RPBE": [1.8, 1.4, 1.3]}}}, "in_rev-vdW-DF2": {"apart": {"NH2NH*": "N to 1 Ti (×2)", "H*": "H to 1 Ti", "NH2N*": "N to 1 Ti (×2)"}, "along_the_path": {"before": {"eV_against_the_top_on_the_structures_mesh": -1.52, "parting_N1–H2_Å": 1.02, "bonded": "N to 1 Ti (×2)"}, "top": {"eV_against_the_top_on_the_structures_mesh": 0.0, "parting_N1–H2_Å": 1.5, "bonded": "N to 1 Ti (×2); H to 1 N and 1 Ti"}, "after": {"eV_against_the_top_on_the_structures_mesh": -0.02, "parting_N1–H2_Å": 1.72, "bonded": "N to 1 Ti (×2); H to 1 N and 1 Ti"}}, "at_the_top": {"bonds_to_the_slab_Å": {"N1–Ti(s)": [1.89], "H2–N(s)": [1.16], "H2–Ti(s)": [1.98], "N3–Ti(s)": [2.37]}, "own_bonds_Å": {"N1–N3": 1.44, "N3–H4": 1.03, "N3–H5": 1.03}, "bader_charge_e": -0.45, "bader_charges_e": {"N1": -0.8, "H2": 0.4, "N3": -0.73, "H4": 0.34, "H5": 0.34}, "work_function_eV": {"clean": 3.17, "with_it": 3.23}, "d_band_centre_of_the_bonded_atoms_when_clean_eV": 0.79, "largest_move_of_a_slab_atom_Å": 0.35, "wavenumbers_cm-1": "417i 180 199 312 470 520 666 872 1084 1139 1172 1543 1550 3255 3325", "structure_Å": "N1 0.00 0.00 1.90; H2 -1.17 0.26 1.01; N3 -0.53 -1.32 2.12; H4 0.25 -1.95 2.36; H5 -1.16 -1.32 2.93; Ti(s) 0.60 0.52 0.19; N(s) -1.66 0.13 -0.03; Ti(s) -1.14 -2.03 -0.06"}}, "run_times": ["a search for a fragment's poses with the learned potential PET-MAD (101 atoms): 117 s on 16 vCPUs (AMD EPYC).", "a search for a step's saddles with the learned potential PET-MAD (101 atoms): 766 s on 16 vCPUs (AMD EPYC).", "rev-vdW-DF2 search for a saddle and its ends in our DFT code, with the learned potential PET-MAD choosing the steps (101 atoms): 416 s on 16 vCPUs (AMD EPYC).", "rev-vdW-DF2 relaxation of a slab in our DFT code (96 atoms): 72 s on 16 vCPUs (Intel Xeon).", "rev-vdW-DF2 single point on a slab in our DFT code, with a search for lower electronic states, 3 runs (96 to 101 atoms): 50 to 737 s each on 16 vCPUs (AMD EPYC, Intel Xeon).", "r²SCAN+rVV10 single point on a slab in our DFT code, with a search for lower electronic states, 2 runs (96 to 101 atoms): 131 to 165 s each on 16 vCPUs (AMD EPYC).", "optB88-vdW single point on a slab in our DFT code, with a search for lower electronic states, 2 runs (96 to 101 atoms): 105 to 140 s each on 16 vCPUs (Intel Xeon).", "RPBE single point on a slab in our DFT code, with a search for lower electronic states, 2 runs (96 to 101 atoms): 47 to 64 s each on 16 vCPUs (Intel Xeon).", "searches for saddles and their ends with a learned potential, and not DFT (101 atoms): 21 s on one shared H100.", "rev-vdW-DF2 force constants of an adsorbate by finite differences in our DFT code (101 atoms): 427 s on 16 vCPUs (AMD EPYC)."]}